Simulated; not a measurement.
{"formula": "Rb3SmV2O8", "space_group": "P-3m1", "property": "effective masses", "method": {"name": "r²SCAN without spin–orbit coupling or phonons, as the bare bands' conductivity masses, averaged over each edge's carriers at 300 K", "program": "Our DFT code and BoltzTraP2 26.3.1"}, "notes": ["A carrier's mass is the harmonic mean over directions.", "The distance to the next band is the least at one k-point, among the states within 0.1 eV of the edge.", "Real 4f levels, which are left out, can lie within the gap, and then take the place of a band edge.", "The remaining notes are on the crystal's structure and ground state.", "Sm is calculated as trivalent, with its 4f electrons held in the core, so their moment and levels are left out. Its PAW file is pslibrary's, regenerated with an added f projector that was set by agreement with VASP.", "Sm's empty 4f level may really lie below the conduction band, and narrow the gap.", "The gap in r²SCAN is usually too narrow, unless a real 4f level lies inside it."], "caution": "Some of these results are doubtful; see the notes after them.", "structure": {"cell": {"a": 6.066, "c": 7.881}, "sites": [["Rb", "1a", 0, 0, 0], ["Rb", "2d", "1/3", "2/3", 0.3037], ["Sm", "1b", 0, 0, 0.5], ["V", "2d", "1/3", "2/3", 0.7496], ["O", "2d", "1/3", "2/3", 0.9587], ["O", "6i", 0.1779, 0.8221, 0.6742]], "relaxed_in": "r²SCAN", "starting_structure": "a calculated one from the Alexandria database"}, "values": {"electron_mass_mₑ": 1.5, "electron_masses_by_direction_mₑ": {"in the ab plane": 1.2, "along c": 3.1}, "electron_density_of_states_mass_mₑ": 2.4, "effective_density_of_conduction_states_at_300_K_per_cm3": 9.4e+19, "conduction_bottom_at": "Γ", "distance_to_the_next_conduction_band_eV": 0.0, "hole_mass_mₑ": 4.3, "hole_masses_by_direction_mₑ": {"in the ab plane": 4.4, "along c": 4.1}, "hole_density_of_states_mass_mₑ": 12, "effective_density_of_valence_states_at_300_K_per_cm3": 1e+21, "valence_top_at": "M", "distance_to_the_next_valence_band_eV": 0.0}, "ground_state": {"method": "r²SCAN", "program": "our DFT code", "energy_above_hull_meV_per_atom": 0, "magnetic_order_without_4f_moments": "none"}, "notes_on_the_results": {"notes": ["Two bands meet at the conduction bottom, to within 5 meV."], "on_the_method": {"known_error": "We have no test on bands as narrow as its holes', whose masses depend strongly on the functional, and whose real carriers often hop as small polarons."}}, "run_times": {"this_property": ["Our DFT code, r²SCAN single point with band energies, 2 runs (14 atoms, 36 k-points): 8 s (bands at 1 k-point) and 11 s (bands at 38 k-points) on 4 vCPUs (Intel Xeon).", "Our DFT code, r²SCAN single point with band energies, 4 runs (14 atoms, 36 k-points): from 14 s (bands at 320 k-points) to 30 s (bands at 233 k-points) on 16 vCPUs (Intel Xeon), summing to 88 s.", "BoltzTraP2, band interpolation and Boltzmann transport (14 atoms, 8 bands, 496 irreducible k-points): 12 s on 4 vCPUs (AMD EPYC).", "Together these used 26 vCPU-minutes."]}}